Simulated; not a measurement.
{"material": "monolayer TiS₃ on Zn(0001)", "family": "contacts to monolayer semiconductors", "design": {"channel": "TiS3", "contact": "Zn", "face": null}, "system": "monolayer TiS₃ on Zn(0001)", "channel": "TiS₃", "contact": "Zn", "contact_structure": "hcp", "contact_face": "(0001)", "method": "One unstrained sheet on a slab of the contact, relaxed in r²SCAN+rVV10 by our DFT code, with 0.1 eV of Gaussian smearing, from a structure that the learned potential PET-MAD had chosen and relaxed. The free sheet's HSE06 band edges, with spin–orbit shifts from r²SCAN in VASP, are placed by the electrostatic potential at the sheet's innermost atoms. The values are the cells' weighted mean.", "check_against_measurements": {"summary": "Against published spectra of 18 monolayers on clean conductors (such as those of Bruix et al.), hole barriers were 0.20 eV off (root mean square, and 0.64 at worst), and the change from one channel to another 0.13 eV off, while three monolayer transistors' electron barriers (Xing et al. and Liu et al.) were 0.16 to 0.63 eV under the calculated ones. The change from one contact to another is much less sure: in those spectra it was 0.23 eV off, no better than predicting no change (0.20), and in devices, mostly of thicker flakes that were calculated as one sheet, it was 0.34 eV off against 0.42, a gain that rests on one laboratory's series, with only 5 of 14 large calculated changes measured at half their size or more. One more measured contact gave no result, as its relaxation didn't settle. A later comparison, with one spectrum each of MoSSe, WSSe, PtTe₂, phosphorene, arsenene and PbI₂ (such as that of Sakano et al.), was worse: their hole barriers were 0.38 eV off (0.73 for phosphorene), and a change of channel 0.41 eV, against 0.73 for predicting none. Beyond those, only the dichalcogenides of Mo and W, PtSe₂, InSe and GaSe were compared. The other properties, the metallic compounds and most of the other contacts weren't.", "properties": {"electron barrier": {"bar": "missed, with an error of 0.23 eV in a change of contact in spectra, against 0.20 for predicting no change, though it met the bar in devices and, over all the spectra, for a change of channel", "least_change_taken_as_resolved": "0.45 eV"}, "hole barrier": {"bar": "missed, with an error of 0.23 eV in a change of contact in spectra, against 0.20 for predicting no change, though it met the bar in devices and, over all the spectra, for a change of channel", "least_change_taken_as_resolved": "0.45 eV"}}, "failed": {"a barrier's change between two contacts, against spectra": "an error in a change of 0.23 eV, against a bar of 0.40 and 0.20 for predicting no change, though it beat that against devices"}}, "limits": "This is an ideal, clean and static contact to an undoped sheet, unlike a metal that is evaporated straight onto one. The free sheet's edges are moved rigidly, which leaves out the contact's screening of the gap and the mixing of their states. Barriers read from transistors can be far lower. Only pure Fe, Co and Ni have spin, and no charge density wave is looked for, though a contact's free top layer can relax into one. The sheet can shift one thin slab's work function by up to about 0.3 eV.", "definitions": "The electron barrier is the sheet's conduction edge less the Fermi level, and the hole barrier the Fermi level less its valence edge. The spacing is between the two facing planes of atoms. The work of separation parts the two without letting either relax.", "free_sheet": {"structure": "ZrSe₃ type", "lattice_A": [3.401, 5.006], "ionisation_energy_eV": 5.817, "electron_affinity_eV": 4.702}, "values": {"electron_barrier_eV": 0.217, "hole_barrier_eV": 0.898, "work_function_of_slab_underside_eV": 4.316, "vacuum_level_change_on_adding_sheet_eV": 0.647, "rigid_work_of_separation_J_per_m2": 0.484, "spacing_between_outer_planes_A": 3.121}, "cells": [{"contact_thickness": "4 planes", "contact_strains": [0.0143, -0.0054], "area_A2": 119.18, "weight": 0.5, "values": {"electron_barrier_eV": 0.215, "hole_barrier_eV": 0.9, "work_function_of_slab_underside_eV": 4.336, "vacuum_level_change_on_adding_sheet_eV": 0.626, "rigid_work_of_separation_J_per_m2": 0.481, "spacing_between_outer_planes_A": 3.121}, "largest_force_eV_per_A": 0.029, "structure_from_learned_potential": {"cell_A": [[3.401, 10.012, 0.0], [-10.203, 5.006, 0.0], [0.0, 0.0, 30.112]], "symbols": ["Ti", "Ti", "S", "S", "S", "S", "S", "S", "Ti", "Ti", "S", "S", "S", "S", "S", "S", "Ti", "Ti", "S", "S", "S", "S", "S", "S", "Ti", "Ti", "S", "S", "S", "S", "S", "S", "Ti", "Ti", "S", "S", "S", "S", "S", "S", "Ti", "Ti", "S", "S", "S", "S", "S", "S", "Ti", "Ti", "S", "S", "S", "S", "S", "S", "Zn", "Zn", "Zn", "Zn", "Zn", "Zn", "Zn", "Zn", "Zn", "Zn", "Zn", "Zn", "Zn", "Zn", "Zn", "Zn", "Zn", "Zn", "Zn", "Zn", "Zn", "Zn", "Zn", "Zn", "Zn", "Zn", "Zn", "Zn", "Zn", "Zn", "Zn", "Zn", "Zn", "Zn", "Zn", "Zn", "Zn", "Zn", "Zn", "Zn", "Zn", "Zn", "Zn", "Zn", "Zn", "Zn", "Zn", "Zn", "Zn", "Zn", "Zn", "Zn", "Zn", "Zn", "Zn", "Zn", "Zn", "Zn", "Zn", "Zn", "Zn", "Zn", "Zn", "Zn", "Zn", "Zn", "Zn", "Zn", "Zn", "Zn", "Zn", "Zn", "Zn", "Zn", "Zn", "Zn", "Zn", "Zn", "Zn", "Zn"], "positions_A": [[-13.623, 17.747, 21.614], [-11.937, 20.238, 18.946], [-13.626, 19.203, 17.453], [-11.924, 18.764, 23.103], [-13.63, 21.238, 17.407], [-11.917, 21.734, 23.106], [-13.621, 20.253, 20.706], [-11.923, 17.749, 19.834], [-13.624, 22.755, 21.622], [-11.935, 25.266, 18.95], [-13.614, 24.24, 17.433], [-11.922, 23.769, 23.105], [-13.636, 26.274, 17.423], [-11.919, 26.739, 23.106], [-13.623, 25.256, 20.707], [-11.929, 22.753, 19.842], [-10.22, 17.752, 21.613], [-8.512, 20.26, 18.943], [-10.216, 19.245, 17.355], [-8.524, 18.767, 23.106], [-10.231, 21.283, 17.465], [-8.519, 21.734, 23.102], [-10.219, 20.243, 20.692], [-8.515, 17.76, 19.838], [-10.221, 22.754, 21.611], [-8.51, 25.27, 18.952], [-10.22, 24.2, 17.499], [-8.524, 23.769, 23.105], [-10.229, 26.235, 17.342], [-8.518, 26.741, 23.102], [-10.222, 25.266, 20.698], [-8.513, 22.758, 19.841], [-6.818, 12.743, 21.617], [-5.121, 15.247, 18.951], [-6.812, 14.249, 17.418], [-5.12, 13.756, 23.107], [-6.826, 16.287, 17.455], [-5.12, 16.731, 23.11], [-6.816, 15.248, 20.709], [-5.12, 12.742, 19.836], [-6.817, 17.753, 21.616], [-5.114, 20.27, 18.946], [-6.806, 19.257, 17.422], [-5.124, 18.766, 23.112], [-6.829, 21.294, 17.399], [-5.116, 21.734, 23.108], [-6.818, 20.265, 20.699], [-5.115, 17.755, 19.84], [-6.815, 22.756, 21.619], [-5.114, 25.272, 18.952], [-6.809, 24.272, 17.417], [-5.12, 23.77, 23.111], [-6.824, 26.306, 17.457], [-5.119, 26.745, 23.102], [-6.817, 25.259, 20.707], [-5.115, 22.762, 19.838], [-5.105, 13.028, 14.166], [-5.938, 10.54, 14.196], [-3.411, 11.06, 14.683], [-0.877, 11.526, 14.248], [-6.808, 8.036, 14.328], [-4.255, 8.539, 14.256], [-1.721, 9.015, 14.206], [0.828, 9.49, 14.255], [-7.666, 5.526, 14.212], [-5.096, 6.014, 14.181], [-2.553, 6.506, 14.227], [-0.023, 6.983, 14.6], [2.516, 7.505, 14.228], [-5.94, 3.527, 14.231], [-3.413, 4.006, 14.725], [-0.889, 4.491, 14.219], [1.679, 5.01, 14.149], [-1.734, 2.001, 14.202], [0.838, 2.504, 14.229], [-0.021, -0.001, 14.326], [-3.684, 12.515, 11.805], [-4.535, 10.012, 11.805], [-1.984, 10.513, 11.805], [0.567, 11.013, 11.805], [-5.385, 7.509, 11.805], [-2.834, 8.01, 11.805], [-0.283, 8.51, 11.805], [2.267, 9.011, 11.805], [-6.235, 5.006, 11.805], [-3.684, 5.507, 11.805], [-1.134, 6.007, 11.805], [1.417, 6.508, 11.805], [-6.235, 12.014, 11.805], [-4.535, 3.004, 11.805], [-1.984, 3.504, 11.805], [0.567, 4.005, 11.805], [-7.086, 9.511, 11.805], [-0.283, 1.502, 11.805], [-7.936, 7.008, 11.805], [-8.786, 4.505, 11.805], [-5.102, 13.016, 9.424], [-5.952, 10.513, 9.424], [-3.401, 11.013, 9.424], [-0.85, 11.514, 9.424], [-6.802, 8.01, 9.424], [-4.251, 8.51, 9.424], [-1.7, 9.011, 9.424], [0.85, 9.511, 9.424], [-7.652, 5.507, 9.424], [-5.102, 6.007, 9.424], [-2.551, 6.508, 9.424], [0.0, 7.008, 9.424], [2.551, 7.509, 9.424], [-5.952, 3.504, 9.424], [-3.401, 4.005, 9.424], [-0.85, 4.505, 9.424], [1.7, 5.006, 9.424], [-1.7, 2.002, 9.424], [0.85, 2.503, 9.424], [0.0, 0.0, 9.424], [-3.684, 12.515, 7.0], [-4.535, 10.012, 7.0], [-1.984, 10.513, 7.0], [0.567, 11.013, 7.0], [-5.385, 7.509, 7.0], [-2.834, 8.01, 7.0], [-0.283, 8.51, 7.0], [2.267, 9.011, 7.0], [-6.235, 5.006, 7.0], [-3.684, 5.507, 7.0], [-1.134, 6.007, 7.0], [1.417, 6.508, 7.0], [-6.235, 12.014, 7.0], [-4.535, 3.004, 7.0], [-1.984, 3.504, 7.0], [0.567, 4.005, 7.0], [-7.086, 9.511, 7.0], [-0.283, 1.502, 7.0], [-7.936, 7.008, 7.0], [-8.786, 4.505, 7.0]]}, "structure_after_dft": {"cell_A": [[3.401, 10.012, 0.0], [-10.203, 5.006, 0.0], [0.0, 0.0, 30.112]], "symbols": ["Ti", "Ti", "S", "S", "S", "S", "S", "S", "Ti", "Ti", "S", "S", "S", "S", "S", "S", "Ti", "Ti", "S", "S", "S", "S", "S", "S", "Ti", "Ti", "S", "S", "S", "S", "S", "S", "Ti", "Ti", "S", "S", "S", "S", "S", "S", "Ti", "Ti", "S", "S", "S", "S", "S", "S", "Ti", "Ti", "S", "S", "S", "S", "S", "S", "Zn", "Zn", "Zn", "Zn", "Zn", "Zn", "Zn", "Zn", "Zn", "Zn", "Zn", "Zn", "Zn", "Zn", "Zn", "Zn", "Zn", "Zn", "Zn", "Zn", "Zn", "Zn", "Zn", "Zn", "Zn", "Zn", "Zn", "Zn", "Zn", "Zn", "Zn", "Zn", "Zn", "Zn", "Zn", "Zn", "Zn", "Zn", "Zn", "Zn", "Zn", "Zn", "Zn", "Zn", "Zn", "Zn", "Zn", "Zn", "Zn", "Zn", "Zn", "Zn", "Zn", "Zn", "Zn", "Zn", "Zn", "Zn", "Zn", "Zn", "Zn", "Zn", "Zn", "Zn", "Zn", "Zn", "Zn", "Zn", "Zn", "Zn", "Zn", "Zn", "Zn", "Zn", "Zn", "Zn", "Zn", "Zn", "Zn", "Zn"], "positions_A": [[-13.621, 17.746, 21.56], [-11.926, 20.242, 18.904], [-13.615, 19.198, 17.419], [-11.92, 18.765, 23.057], [-13.626, 21.239, 17.372], [-11.917, 21.735, 23.061], [-13.618, 20.248, 20.67], [-11.922, 17.744, 19.782], [-13.622, 22.752, 21.566], [-11.927, 25.252, 18.908], [-13.627, 24.223, 17.407], [-11.918, 23.77, 23.057], [-13.619, 26.265, 17.385], [-11.919, 26.741, 23.062], [-13.621, 25.255, 20.672], [-11.926, 22.747, 19.787], [-10.22, 17.748, 21.558], [-8.513, 20.256, 18.904], [-10.218, 19.238, 17.333], [-8.52, 18.768, 23.059], [-10.209, 21.278, 17.4], [-8.52, 21.736, 23.057], [-10.219, 20.243, 20.657], [-8.515, 17.754, 19.785], [-10.22, 22.752, 21.556], [-8.518, 25.253, 18.904], [-10.23, 24.199, 17.427], [-8.521, 23.772, 23.058], [-10.222, 26.239, 17.327], [-8.519, 26.742, 23.058], [-10.22, 25.26, 20.661], [-8.514, 22.755, 19.786], [-6.818, 12.742, 21.565], [-5.118, 15.241, 18.916], [-6.81, 14.239, 17.39], [-5.116, 13.759, 23.06], [-6.82, 16.281, 17.418], [-5.119, 16.731, 23.064], [-6.818, 15.246, 20.674], [-5.12, 12.737, 19.785], [-6.818, 17.75, 21.563], [-5.114, 20.256, 18.912], [-6.825, 19.258, 17.371], [-5.119, 18.767, 23.063], [-6.81, 21.3, 17.397], [-5.118, 21.737, 23.062], [-6.818, 20.256, 20.667], [-5.117, 17.749, 19.787], [-6.816, 22.756, 21.563], [-5.114, 25.266, 18.914], [-6.801, 24.262, 17.369], [-5.117, 23.773, 23.064], [-6.832, 26.302, 17.414], [-5.12, 26.745, 23.058], [-6.82, 25.258, 20.667], [-5.114, 22.758, 19.786], [-5.093, 13.029, 14.195], [-5.934, 10.53, 14.201], [-3.389, 11.047, 14.438], [-0.845, 11.516, 14.275], [-6.791, 8.029, 14.29], [-4.241, 8.529, 14.286], [-1.696, 9.006, 14.213], [0.85, 9.484, 14.252], [-7.648, 5.522, 14.208], [-5.086, 6.021, 14.192], [-2.539, 6.508, 14.272], [-0.0, 6.98, 14.392], [2.543, 7.494, 14.236], [-5.934, 3.527, 14.259], [-3.395, 4.0, 14.534], [-0.858, 4.484, 14.244], [1.7, 4.998, 14.158], [-1.703, 1.988, 14.213], [0.856, 2.496, 14.236], [-0.001, -0.012, 14.237], [-3.684, 12.515, 11.829], [-4.535, 10.012, 11.829], [-1.984, 10.513, 11.829], [0.567, 11.013, 11.829], [-5.385, 7.509, 11.829], [-2.834, 8.01, 11.829], [-0.283, 8.51, 11.829], [2.267, 9.011, 11.829], [-6.235, 5.006, 11.829], [-3.684, 5.507, 11.829], [-1.134, 6.007, 11.829], [1.417, 6.508, 11.829], [-6.235, 12.014, 11.829], [-4.535, 3.004, 11.829], [-1.984, 3.504, 11.829], [0.567, 4.005, 11.829], [-7.086, 9.511, 11.829], [-0.283, 1.502, 11.829], [-7.936, 7.008, 11.829], [-8.786, 4.505, 11.829], [-5.102, 13.016, 9.476], [-5.952, 10.513, 9.476], [-3.401, 11.013, 9.476], [-0.85, 11.514, 9.476], [-6.802, 8.01, 9.476], [-4.251, 8.51, 9.476], [-1.7, 9.011, 9.476], [0.85, 9.511, 9.476], [-7.652, 5.507, 9.476], [-5.102, 6.007, 9.476], [-2.551, 6.508, 9.476], [0.0, 7.008, 9.476], [2.551, 7.509, 9.476], [-5.952, 3.504, 9.476], [-3.401, 4.005, 9.476], [-0.85, 4.505, 9.476], [1.7, 5.006, 9.476], [-1.7, 2.002, 9.476], [0.85, 2.503, 9.476], [0.0, 0.0, 9.476], [-3.684, 12.515, 7.077], [-4.535, 10.012, 7.077], [-1.984, 10.513, 7.077], [0.567, 11.013, 7.077], [-5.385, 7.509, 7.077], [-2.834, 8.01, 7.077], [-0.283, 8.51, 7.077], [2.267, 9.011, 7.077], [-6.235, 5.006, 7.077], [-3.684, 5.507, 7.077], [-1.134, 6.007, 7.077], [1.417, 6.508, 7.077], [-6.235, 12.014, 7.077], [-4.535, 3.004, 7.077], [-1.984, 3.504, 7.077], [0.567, 4.005, 7.077], [-7.086, 9.511, 7.077], [-0.283, 1.502, 7.077], [-7.936, 7.008, 7.077], [-8.786, 4.505, 7.077]]}}, {"contact_thickness": "5 planes", "contact_strains": [0.0143, -0.0054], "area_A2": 119.18, "weight": 0.5, "values": {"electron_barrier_eV": 0.219, "hole_barrier_eV": 0.896, "work_function_of_slab_underside_eV": 4.295, "vacuum_level_change_on_adding_sheet_eV": 0.668, "rigid_work_of_separation_J_per_m2": 0.487, "spacing_between_outer_planes_A": 3.121}, "largest_force_eV_per_A": 0.018, "structure_from_learned_potential": {"cell_A": [[3.401, 10.012, 0.0], [-10.203, 5.006, 0.0], [0.0, 0.0, 32.448]], "symbols": ["Ti", "Ti", "S", "S", "S", "S", "S", "S", "Ti", "Ti", "S", "S", "S", "S", "S", "S", "Ti", "Ti", "S", "S", "S", "S", "S", "S", "Ti", "Ti", "S", "S", "S", "S", "S", "S", "Ti", "Ti", "S", "S", "S", "S", "S", "S", "Ti", "Ti", "S", "S", "S", "S", "S", "S", "Ti", "Ti", "S", "S", "S", "S", "S", "S", "Zn", "Zn", "Zn", "Zn", "Zn", "Zn", "Zn", "Zn", "Zn", "Zn", "Zn", "Zn", "Zn", "Zn", "Zn", "Zn", "Zn", "Zn", "Zn", "Zn", "Zn", "Zn", "Zn", "Zn", "Zn", "Zn", "Zn", "Zn", "Zn", "Zn", "Zn", "Zn", "Zn", "Zn", "Zn", "Zn", "Zn", "Zn", "Zn", "Zn", "Zn", "Zn", "Zn", "Zn", "Zn", "Zn", "Zn", "Zn", "Zn", "Zn", "Zn", "Zn", "Zn", "Zn", "Zn", "Zn", "Zn", "Zn", "Zn", "Zn", "Zn", "Zn", "Zn", "Zn", "Zn", "Zn", "Zn", "Zn", "Zn", "Zn", "Zn", "Zn", "Zn", "Zn", "Zn", "Zn", "Zn", "Zn", "Zn", "Zn", "Zn", "Zn", "Zn", "Zn", "Zn", "Zn", "Zn", "Zn", "Zn", "Zn", "Zn", "Zn", "Zn", "Zn", "Zn", "Zn", "Zn", "Zn", "Zn", "Zn"], "positions_A": [[-4.262, 13.247, 23.953], [-2.565, 15.751, 21.288], [-4.257, 14.753, 19.754], [-2.564, 14.26, 25.443], [-4.27, 16.791, 19.793], [-2.565, 17.234, 25.446], [-4.261, 15.752, 23.046], [-2.565, 13.246, 22.173], [-4.262, 18.256, 23.952], [-2.556, 20.774, 21.284], [-4.25, 19.76, 19.761], [-2.568, 19.27, 25.448], [-4.272, 21.798, 19.731], [-2.56, 22.238, 25.444], [-4.262, 20.77, 23.036], [-2.559, 18.259, 22.176], [-0.864, 13.245, 23.951], [0.821, 15.735, 21.283], [-0.868, 14.7, 19.79], [0.835, 14.262, 25.44], [-0.871, 16.736, 19.742], [0.842, 17.23, 25.442], [-0.863, 15.751, 23.043], [0.836, 13.247, 22.171], [-0.865, 18.252, 23.959], [0.825, 20.763, 21.288], [-0.855, 19.737, 19.769], [0.838, 19.266, 25.442], [-0.876, 21.773, 19.76], [0.84, 22.237, 25.442], [-0.864, 20.752, 23.044], [0.83, 18.25, 22.178], [2.543, 8.241, 23.955], [4.243, 10.758, 21.29], [2.548, 9.756, 19.756], [4.239, 9.255, 25.447], [2.535, 11.79, 19.792], [4.239, 12.23, 25.438], [2.541, 10.745, 23.044], [4.243, 8.248, 22.174], [2.539, 13.249, 23.95], [4.246, 15.758, 21.281], [2.542, 14.742, 19.692], [4.235, 14.265, 25.442], [2.528, 16.78, 19.802], [4.24, 17.231, 25.439], [2.539, 15.74, 23.029], [4.244, 13.258, 22.175], [2.538, 18.251, 23.948], [4.249, 20.768, 21.289], [2.538, 19.696, 19.837], [4.235, 19.266, 25.441], [2.53, 21.732, 19.679], [4.24, 22.238, 25.44], [2.538, 20.763, 23.035], [4.246, 18.256, 22.177], [-5.138, 13.009, 16.576], [-5.975, 10.515, 16.49], [-3.388, 11.04, 16.542], [-0.859, 11.561, 17.029], [-6.815, 8.008, 16.579], [-4.257, 8.536, 16.674], [-1.704, 9.041, 16.602], [0.832, 9.514, 16.555], [-7.673, 5.502, 16.678], [-5.114, 6.026, 16.561], [-2.544, 6.515, 16.527], [-0.001, 7.008, 16.574], [2.528, 7.479, 16.978], [-5.955, 3.516, 16.512], [-3.389, 4.028, 16.579], [-0.86, 4.507, 17.067], [1.663, 4.991, 16.565], [-1.725, 2.014, 16.599], [0.818, 2.498, 16.552], [-0.023, -0.026, 16.606], [-3.684, 12.515, 14.15], [-4.535, 10.012, 14.15], [-1.984, 10.513, 14.15], [0.567, 11.013, 14.15], [-5.385, 7.509, 14.15], [-2.834, 8.01, 14.15], [-0.283, 8.51, 14.15], [2.267, 9.011, 14.15], [-6.235, 5.006, 14.15], [-3.684, 5.507, 14.15], [-1.134, 6.007, 14.15], [1.417, 6.508, 14.15], [-6.235, 12.014, 14.15], [-4.535, 3.004, 14.15], [-1.984, 3.504, 14.15], [0.567, 4.005, 14.15], [-7.086, 9.511, 14.15], [-0.283, 1.502, 14.15], [-7.936, 7.008, 14.15], [-8.786, 4.505, 14.15], [-5.102, 13.016, 11.78], [-5.952, 10.513, 11.78], [-3.401, 11.013, 11.78], [-0.85, 11.514, 11.78], [-6.802, 8.01, 11.78], [-4.251, 8.51, 11.78], [-1.7, 9.011, 11.78], [0.85, 9.511, 11.78], [-7.652, 5.507, 11.78], [-5.102, 6.007, 11.78], [-2.551, 6.508, 11.78], [0.0, 7.008, 11.78], [2.551, 7.509, 11.78], [-5.952, 3.504, 11.78], [-3.401, 4.005, 11.78], [-0.85, 4.505, 11.78], [1.7, 5.006, 11.78], [-1.7, 2.002, 11.78], [0.85, 2.503, 11.78], [0.0, 0.0, 11.78], [-3.684, 12.515, 9.422], [-4.535, 10.012, 9.422], [-1.984, 10.513, 9.422], [0.567, 11.013, 9.422], [-5.385, 7.509, 9.422], [-2.834, 8.01, 9.422], [-0.283, 8.51, 9.422], [2.267, 9.011, 9.422], [-6.235, 5.006, 9.422], [-3.684, 5.507, 9.422], [-1.134, 6.007, 9.422], [1.417, 6.508, 9.422], [-6.235, 12.014, 9.422], [-4.535, 3.004, 9.422], [-1.984, 3.504, 9.422], [0.567, 4.005, 9.422], [-7.086, 9.511, 9.422], [-0.283, 1.502, 9.422], [-7.936, 7.008, 9.422], [-8.786, 4.505, 9.422], [-5.102, 13.016, 7.0], [-5.952, 10.513, 7.0], [-3.401, 11.013, 7.0], [-0.85, 11.514, 7.0], [-6.802, 8.01, 7.0], [-4.251, 8.51, 7.0], [-1.7, 9.011, 7.0], [0.85, 9.511, 7.0], [-7.652, 5.507, 7.0], [-5.102, 6.007, 7.0], [-2.551, 6.508, 7.0], [0.0, 7.008, 7.0], [2.551, 7.509, 7.0], [-5.952, 3.504, 7.0], [-3.401, 4.005, 7.0], [-0.85, 4.505, 7.0], [1.7, 5.006, 7.0], [-1.7, 2.002, 7.0], [0.85, 2.503, 7.0], [0.0, 0.0, 7.0]]}, "structure_after_dft": {"cell_A": [[3.401, 10.012, 0.0], [-10.203, 5.006, 0.0], [0.0, 0.0, 32.448]], "symbols": ["Ti", "Ti", "S", "S", "S", "S", "S", "S", "Ti", "Ti", "S", "S", "S", "S", "S", "S", "Ti", "Ti", "S", "S", "S", "S", "S", "S", "Ti", "Ti", "S", "S", "S", "S", "S", "S", "Ti", "Ti", "S", "S", "S", "S", "S", "S", "Ti", "Ti", "S", "S", "S", "S", "S", "S", "Ti", "Ti", "S", "S", "S", "S", "S", "S", "Zn", "Zn", "Zn", "Zn", "Zn", "Zn", "Zn", "Zn", "Zn", "Zn", "Zn", "Zn", "Zn", "Zn", "Zn", "Zn", "Zn", "Zn", "Zn", "Zn", "Zn", "Zn", "Zn", "Zn", "Zn", "Zn", "Zn", "Zn", "Zn", "Zn", "Zn", "Zn", "Zn", "Zn", "Zn", "Zn", "Zn", "Zn", "Zn", "Zn", "Zn", "Zn", "Zn", "Zn", "Zn", "Zn", "Zn", "Zn", "Zn", "Zn", "Zn", "Zn", "Zn", "Zn", "Zn", "Zn", "Zn", "Zn", "Zn", "Zn", "Zn", "Zn", "Zn", "Zn", "Zn", "Zn", "Zn", "Zn", "Zn", "Zn", "Zn", "Zn", "Zn", "Zn", "Zn", "Zn", "Zn", "Zn", "Zn", "Zn", "Zn", "Zn", "Zn", "Zn", "Zn", "Zn", "Zn", "Zn", "Zn", "Zn", "Zn", "Zn", "Zn", "Zn", "Zn", "Zn", "Zn", "Zn", "Zn", "Zn"], "positions_A": [[-4.262, 13.244, 23.877], [-2.562, 15.744, 21.227], [-4.256, 14.747, 19.696], [-2.56, 14.261, 25.372], [-4.264, 16.789, 19.734], [-2.563, 17.234, 25.376], [-4.262, 15.748, 22.986], [-2.565, 13.24, 22.096], [-4.262, 18.253, 23.875], [-2.559, 20.758, 21.222], [-4.269, 19.763, 19.678], [-2.564, 19.269, 25.376], [-4.254, 21.804, 19.71], [-2.562, 22.24, 25.374], [-4.262, 20.758, 22.978], [-2.561, 18.252, 22.099], [-0.863, 13.243, 23.873], [0.833, 15.74, 21.216], [-0.857, 14.696, 19.728], [0.839, 14.262, 25.369], [-0.866, 16.737, 19.682], [0.842, 17.231, 25.374], [-0.859, 15.745, 22.982], [0.836, 13.241, 22.094], [-0.863, 18.249, 23.878], [0.831, 20.749, 21.221], [-0.867, 19.722, 19.717], [0.84, 19.267, 25.37], [-0.862, 21.763, 19.696], [0.84, 22.238, 25.375], [-0.863, 20.752, 22.984], [0.832, 18.244, 22.099], [2.542, 8.241, 23.876], [4.243, 10.751, 21.226], [2.554, 9.746, 19.682], [4.24, 9.257, 25.377], [2.528, 11.784, 19.724], [4.239, 12.229, 25.37], [2.538, 10.742, 22.98], [4.244, 8.243, 22.099], [2.539, 13.245, 23.871], [4.247, 15.751, 21.215], [2.538, 14.734, 19.645], [4.238, 14.265, 25.372], [2.552, 16.774, 19.71], [4.239, 17.232, 25.369], [2.54, 15.74, 22.969], [4.243, 13.251, 22.097], [2.539, 18.249, 23.869], [4.241, 20.75, 21.217], [2.528, 19.695, 19.742], [4.237, 19.268, 25.371], [2.536, 21.733, 19.638], [4.24, 22.238, 25.371], [2.538, 20.757, 22.974], [4.244, 18.252, 22.099], [-5.115, 13.003, 16.543], [-5.96, 10.506, 16.47], [-3.392, 11.031, 16.512], [-0.848, 11.548, 16.752], [-6.805, 8.003, 16.546], [-4.25, 8.528, 16.59], [-1.699, 9.03, 16.592], [0.846, 9.511, 16.524], [-7.661, 5.494, 16.582], [-5.108, 6.024, 16.518], [-2.545, 6.521, 16.499], [0.0, 7.008, 16.591], [2.544, 7.486, 16.691], [-5.951, 3.518, 16.502], [-3.394, 4.029, 16.572], [-0.852, 4.5, 16.848], [1.684, 4.985, 16.551], [-1.704, 2.006, 16.584], [0.84, 2.49, 16.522], [-0.006, -0.024, 16.563], [-3.684, 12.515, 14.143], [-4.535, 10.012, 14.143], [-1.984, 10.513, 14.143], [0.567, 11.013, 14.143], [-5.385, 7.509, 14.143], [-2.834, 8.01, 14.143], [-0.283, 8.51, 14.143], [2.267, 9.011, 14.143], [-6.235, 5.006, 14.143], [-3.684, 5.507, 14.143], [-1.134, 6.007, 14.143], [1.417, 6.508, 14.143], [-6.235, 12.014, 14.143], [-4.535, 3.004, 14.143], [-1.984, 3.504, 14.143], [0.567, 4.005, 14.143], [-7.086, 9.511, 14.143], [-0.283, 1.502, 14.143], [-7.936, 7.008, 14.143], [-8.786, 4.505, 14.143], [-5.102, 13.016, 11.823], [-5.952, 10.513, 11.823], [-3.401, 11.013, 11.823], [-0.85, 11.514, 11.823], [-6.802, 8.01, 11.823], [-4.251, 8.51, 11.823], [-1.7, 9.011, 11.823], [0.85, 9.511, 11.823], [-7.652, 5.507, 11.823], [-5.102, 6.007, 11.823], [-2.551, 6.508, 11.823], [0.0, 7.008, 11.823], [2.551, 7.509, 11.823], [-5.952, 3.504, 11.823], [-3.401, 4.005, 11.823], [-0.85, 4.505, 11.823], [1.7, 5.006, 11.823], [-1.7, 2.002, 11.823], [0.85, 2.503, 11.823], [0.0, 0.0, 11.823], [-3.684, 12.515, 9.515], [-4.535, 10.012, 9.515], [-1.984, 10.513, 9.515], [0.567, 11.013, 9.515], [-5.385, 7.509, 9.515], [-2.834, 8.01, 9.515], [-0.283, 8.51, 9.515], [2.267, 9.011, 9.515], [-6.235, 5.006, 9.515], [-3.684, 5.507, 9.515], [-1.134, 6.007, 9.515], [1.417, 6.508, 9.515], [-6.235, 12.014, 9.515], [-4.535, 3.004, 9.515], [-1.984, 3.504, 9.515], [0.567, 4.005, 9.515], [-7.086, 9.511, 9.515], [-0.283, 1.502, 9.515], [-7.936, 7.008, 9.515], [-8.786, 4.505, 9.515], [-5.102, 13.016, 7.128], [-5.952, 10.513, 7.128], [-3.401, 11.013, 7.128], [-0.85, 11.514, 7.128], [-6.802, 8.01, 7.128], [-4.251, 8.51, 7.128], [-1.7, 9.011, 7.128], [0.85, 9.511, 7.128], [-7.652, 5.507, 7.128], [-5.102, 6.007, 7.128], [-2.551, 6.508, 7.128], [0.0, 7.008, 7.128], [2.551, 7.509, 7.128], [-5.952, 3.504, 7.128], [-3.401, 4.005, 7.128], [-0.85, 4.505, 7.128], [1.7, 5.006, 7.128], [-1.7, 2.002, 7.128], [0.85, 2.503, 7.128], [0.0, 0.0, 7.128]]}}], "notes_on_the_results": {"notes": ["in the slab's own method the sheet's conduction edge lies at −0.15 eV from the Fermi level, so with 0.1 eV of smearing electrons enter that band and hold the Fermi level there; the electron barrier uses HSE06's edge with its spin–orbit shift, which lies at +0.37 eV from that one"]}, "run_times": ["starting structure from the learned potential PET-MAD, 2 runs (136 to 156 atoms): 118 to 130 s each on 16 vCPUs (AMD EPYC).", "r²SCAN+rVV10 relaxation in our DFT code, 2 runs (136 to 156 atoms): 717 to 952 s each on 60 vCPUs (Intel Xeon).", "r²SCAN+rVV10 single point in our DFT code, 2 runs (136 to 156 atoms): 215 to 245 s each on 60 vCPUs (Intel Xeon).", "r²SCAN+rVV10 single points on the whole and its two parts in our DFT code, 2 runs (136 to 156 atoms): 275 to 409 s each on 60 vCPUs (AMD EPYC, Intel Xeon)."]}